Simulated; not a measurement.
{"formula": "FrMgBr3", "space_group": "P6_3/mmc", "property": "spin–orbit splittings at the band edges", "method": {"name": "r²SCAN with spin–orbit coupling", "program": "dft", "known_error": "In our tests on 11 semiconductors with no atom heavier than tellurium, r²SCAN's split-off energies were typically 5% under the measured ones (in Carrier and Wei, arXiv:cond-mat/0403409), while its gaps are usually too narrow, and its spin splittings have had only one test against measurement (Sakano et al., arXiv:1205.3005)."}, "notes": ["The bands, and so the gap, were made self-consistent with spin–orbit coupling, with no atom moved.", "The crystal has an inversion, which with time reversal keeps every level twofold, so no band's spins are split.", "Coordinates of k are in the reciprocal axes of the conventional cell.", "The remaining notes are on the crystal's structure and ground state.", "Nearly all the compounds of Fr from which the hull is built are copies of like elements' compounds, so a missing competing phase is likelier than usual.", "The gap of a halide in r²SCAN+rVV10 is typically 25 to 35% too narrow, by our tests."], "structure": {"cell": {"a": 7.637, "c": 6.469}, "sites": [["Fr", "2c", "1/3", "2/3", 0.25], ["Mg", "2a", 0, 0, 0], ["Br", "6h", 0.8396, 0.6792, 0.25]], "relaxed_in": "r²SCAN+rVV10", "starting_structure": "a guess, made by putting other elements into another crystal's structure, with its cell estimated from like compounds, by learned potentials and a fit to DFT's volumes"}, "values": {"r²SCAN_gap_without_the_coupling_eV": 4.88, "r²SCAN_gap_with_the_coupling_eV": 4.85, "valence_top_at": "near k = (0.01, 0.01, 0)", "conduction_bottom_at": "Γ", "valence_spin_splitting_meV": 0, "valence_spin_splitting_coefficient_α_eV_Å": 0, "conduction_spin_splitting_meV": 0, "conduction_spin_splitting_coefficient_α_eV_Å": 0}, "ground_state": {"method": "r²SCAN+rVV10", "program": "dft", "energy_above_hull_meV_per_atom": 0, "magnetic_order": "none"}, "notes_on_the_results": {"notes": ["Without the coupling, neither edge is a threefold level that lies clear of the other bands, so no split-off energy is given."]}, "run_times": {"this_property": ["r²SCAN single point, 2 runs (10 atoms): 17 s (36 k-points) and 23 s (150 k-points) on 4 vCPUs (Intel Xeon).", "r²SCAN single point with band energies, 2 runs (10 atoms, 36 k-points): 19 s (bands at 3 k-points) and 34 s (bands at 40 k-points) on 4 vCPUs (Intel Xeon).", "r²SCAN+SOC single point with band energies (10 atoms, 36 k-points, with a search for the band edges over many further k-points): 90 s on 16 vCPUs (Intel Xeon).", "Together these used 30 vCPU-minutes."]}}